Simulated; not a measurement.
{"formula": "YCu", "space_group": "Cmcm", "property": "relaxed structure and formation energy", "method": {"name": "r²SCAN", "program": "dft", "known_error": "On alloys and other crystals with few anions or none in our tests, it missed measured formation enthalpies by 0.05 eV per atom and volumes by 1.5% on average. Its competing phases and elements may have used any of our builds. Put on one zero, their energies agreed within 0.13 meV per atom in nine of ten, but about one magnetic run in fifty ended in another state."}, "notes": ["A learned potential took the relaxation's first steps, and DFT finished it. No distortion of lower symmetry was looked for, except any that an order of spins or orbitals brings, so the crystal may be unstable against one.", "The hull is built from a list of measured and predicted phases of these elements, in the same method. Most of those were relaxed by a learned potential and then loosely by DFT, which in a few left the potential's cell as it was.", "In our tests the cohesive energies of 22 transition metals missed by 0.4 eV per atom on average, and a compound carries its elements' errors in proportion.", "The states at the Fermi level are averaged over about 0.1 eV.", "The formation energy is relative to hcp Y (ferromagnetic in r²SCAN, unlike the real metal; the moments lower that metal by about 40 meV per Y atom) and fcc Cu."], "values": {"formation_energy_eV_per_atom": -0.232, "energy_above_hull_meV_per_atom": 11, "cohesive_energy_eV_per_atom": 4.24, "band_gap_eV": 0.0, "states_at_fermi_level_per_eV_per_atom": 0.83, "unenhanced_sommerfeld_coefficient_mJ_per_K2_per_mol_of_atoms": 1.95, "density_g_per_cm3": 5.88, "volume_Å3_per_atom": 21.54, "magnetic_order": "none", "dimensions_of_bonding": 3, "is_polar": false, "nearest_neighbours_Å": {"Cu–Cu": 2.66, "Y–Cu": 2.85}, "neighbours": {"Y": "7 Cu (2 at 2.85, 1 at 2.98 and 4 at 3.01 Å) and 8 Y (2 at 3.63, 4 at 3.70 and 2 at 3.75 Å)", "Cu": "2 Cu at 2.66 Å and 7 Y (2 at 2.85, 1 at 2.98 and 4 at 3.01 Å)"}, "lowest_mixture_of_other_formulas": [{"formula": "Y3Cu5", "space_group": "Cmcm", "share_of_atoms": 0.571, "formation_energy_eV_per_atom": -0.238, "structure_is_from": "OQMD"}, {"formula": "Y2Cu", "space_group": "Pnma", "share_of_atoms": 0.429, "formation_energy_eV_per_atom": -0.159, "structure_is_by_analogy": true}], "energy_above_that_mixture_meV_per_atom": -28}, "measured": ["Measured on CuY (B2 (CsCl type), Pm-3m): band gap 0 eV (a metal, no gap).", "Measured on CuY (Pm-3m): formation enthalpy -39 kJ/mol."], "structure": {"cell": {"a": 3.755, "b": 10.236, "c": 4.483}, "sites": [["Y", "4c", 0, 0.1392, 0.25], ["Cu", "4c", 0, 0.4299, 0.25]], "relaxed_in": "r²SCAN", "before_relaxation": {"source": "a calculated one from the Alexandria database", "space_group": "Cmcm", "cell": {"a": 3.77, "b": 10.344, "c": 4.478}, "sites": [["Y", "4c", 0, 0.1403, 0.25], ["Cu", "4c", 0, 0.4289, 0.25]]}}, "notes_on_the_results": {"notes": ["The crystal lies 11 meV per atom above another structure of this formula, one from the Materials Project in space group Pnma. That structure has a formation energy of −0.242 eV per atom and 21.5 Å³ per atom, and is listed with 8 atoms in its primitive cell. On its own mesh of k-points, that structure's gap is zero in r²SCAN.", "The relaxed crystal is itself among the listed phases, one built by analogy with a form of YAu.", "No lower state came from starting with parallel or opposed spins. The first, coarse run had moments, which died in the relaxation."]}, "run_times": {"relaxation_and_ground_state": ["The learned potential PET-MAD, first guess at the structure, which DFT may not use (4 atoms): 14 s on 4 vCPUs (Intel Xeon).", "r²SCAN single point, 11 runs: from 8 s (4 atoms, 384 k-points, light settings) to 38 s (8 atoms, 192 k-points, spin-polarised, light settings) on 4 vCPUs (Intel Xeon), summing to 3.9 min.", "r²SCAN relaxation, 3 runs (4 atoms): from 14 s (420 k-points, spin-polarised, 6 steps) to 31 s (420 k-points, spin-polarised, 7 steps) on 16 vCPUs (Intel Xeon), summing to 62 s.", "r²SCAN single point with band energies (4 atoms, 540 k-points, bands at 418 k-points): 18 s on 4 vCPUs (Intel Xeon).", "Together these used 34 vCPU-minutes."]}}